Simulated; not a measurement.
{"kind": "a ferroelectric domain wall's energy and its barrier to moving", "material": "HfO₂", "phase": "the polar orthorhombic phase (Pca2₁), with its long axis a, its polar and spacer layers of oxygen stacked along b, and its polar axis c. Its non-polar parent is taken as the cubic fluorite", "condition": "a bulk crystal strained across its polar axis, by −3% in both directions, with c relaxed, as in a film", "wall": "180° wall on (010), with the tetragonal pattern reversed and the polar layers in register, which is locally Pbca", "domains": "B is A under the operation (a,b,−c) about a cation's site of the cubic fluorite. The tetragonal pattern is the oxygen columns' alternating shift along a.", "route": "As the wall moves, the threefold oxygens pass through the cations' plane, into the next tetrahedron along c. A layer that is half switched shears towards the monoclinic phase, and isn't counted as a form of this wall.", "method": "Plane-wave PAW DFT at 0 K, with no applied field and no zero-point energy, in our DFT code, whose builds are named with the runs below. The main method is r²SCAN+rVV10, on whose forces the structures were relaxed. The periodic cell has 132 sites and two walls, and is 54 Å long. Its first two vectors are the single domain's, and its third was free, under that domain's own stress, so that the energies are enthalpies. The two domains were joined at a plane and relaxed, from 1 start. The learned potential PET-MAD then relaxed 15 shaken or shifted copies of one wall, and found no other low form that passed our tests, which bar a sheared one. The step is a climbing elastic band of 9 images, on which one wall moves by 4.87 Å to its next like place, everywhere at once. PET-MAD relaxed 4 starting paths, and DFT 1 of them, with steps that the potential proposed. The barrier counts from the wall's own form, and a band can pass a monoclinic layer that lies lower than its images show. For those starts and steps, a rough term for long-range electric fields was added to the potential. All that was done again in r²SCAN and PBEsol, each from its own relaxed crystal. The values in LDA and HSE06 are single points on the main method's structures, stretched to each one's own lattice, which tend to agree better than separate relaxations would. Our DFT code's energies are on a 4×4×1 k-mesh through Γ, where the relaxations had it shifted, at a cutoff of 540 eV (510 in HSE06). Its search for lower electronic states was on for each of those points, which were closed shells, without spin. A real wall moves far more easily, by small nuclei and with the help of heat.", "numerical_checks": "In a few early wurtzites and PbTiO₃, VASP's wall energies and barriers on the same structures lay within 3% of these. In 19 walls a search three times as wide changed no energy by over 0.1%, and lowered no barrier by over 3.4 mJ/m² (7%). In short cells of 17 wurtzites and PbTiO₃ the RPA's wall energies lay 3 to 14% over r²SCAN's, and its barriers within 9%. In AgI, CuI and CuBr its energies were 25 to 290% higher, and its barriers up to 41%. In nine fluorites its energies lay within 3%, but for the Pbca wall's, which were about 10 mJ/m² (35 to 71%) lower, and its barriers were up to 54% higher. In longer cells GaN's values moved by under 1%, and the energy and barrier of PbTiO₃'s 90° wall by 1.5 and 11%.", "series": ["The 180° wall on (010), with the tetragonal pattern reversed and the polar layers in register, which is locally Pbca, moving so that the threefold oxygens pass through the cations' plane, into the next tetrahedron along c, in bulk HfO₂ that is strained across its polar axis, changing the biaxial strain"], "lab_check": "No measured wall energy, barrier or binding energy was found for HfO₂ or ZrO₂, so these values are unchecked. Of the first twelve 180° walls calculated in Hf₀.₅Zr₀.₅O₂, the main method's lowest is the one that is locally Pbca, which is the one that has been imaged (PMC8814215). That is a weak test, since earlier calculations agree. A preprint's line scans find more La at two of HfO₂'s walls than in the domains (arXiv:2603.15041), and our mark, set beforehand, was that La paired with a vacancy binds by over 0.05 eV at more than half of the walls. It does so at four of the six that were calculated, one of them by only 0.07 eV, and the other two give no binding, since the vacancy hops. That too is weak, as it tests only a sign, and our rule for telling a hop was settled after those runs.", "doubts": ["Some of these results are doubtful; see the notes after them."], "wall_energy_mJ_per_m2": {"r²SCAN+rVV10": -100.6, "r²SCAN": -91.5, "PBEsol": -88.8, "LDA": -94.6, "HSE06": -84.2}, "barrier_to_one_step_mJ_per_m2": {"r²SCAN+rVV10": 195.5, "r²SCAN": 195.0, "PBEsol": 192.3, "LDA": 213.6, "HSE06": 223.3}, "agreement": "The methods agree on the sign of the wall's energy, and span 16% of the largest value. The methods agree on the sign of the barrier, and span 14% of the largest value.", "frame": "The wall lies in the xy plane, with the domain A above it and B below, and a step moves it upwards, so that B grows. From the non-polar parent, A's cations are shifted against its anions towards +x, and B's towards −x, and at a 90° wall both towards +z as well. A row is a line of atoms along x.", "in_r²SCAN+rVV10": {"single_domain": {"lattice_Å": {"a": 5.074, "b": 4.867, "c": 5.148}, "tensile_stress_GPa": {"a": -17.2, "b": -15.8, "c": 0.0}, "change_of_polarisation_as_the_wall_passes_by_Berry_phases_µC_per_cm2": 132.6}, "expansion_across_the_wall_pm": -4, "offset_of_A's_cation_lattice_from_B's_along_x_and_y_pm": [-10, 0], "rows_across_the_wall": {"columns": "element, height above the wall (Å), shift along x (Å) from the middle of its four cations in the cubic parent", "rows": ["O -7.3 0.617", "O -7.3 0.620", "O -4.9 -0.004", "O -4.9 -0.005", "O -2.4 0.634", "O -2.4 0.646", "O 0.0 0.016", "O 0.0 -0.016", "O 2.4 -0.646", "O 2.4 -0.634", "O 4.9 0.005", "O 4.9 0.004", "O 7.3 -0.620", "O 7.3 -0.617"]}, "bonds_and_charges": {"about": "An ion's neighbours are the counter-ions within 1.27 times the mean of its three shortest bonds.", "in_a_domain": {"O": {"least_and_most_Bader_charge": [-1.37, -1.35]}, "Hf": {"ions_by_number_of_neighbours": {"7": 4}, "shortest_mean_longest_bond_Å": [1.999, 2.117, 2.186], "least_and_most_Bader_charge": [2.72, 2.72]}}, "within_2.9_Å_of_the_wall": {"O": {"least_and_most_Bader_charge": [-1.37, -1.35]}, "Hf": {"ions_by_number_of_neighbours": {"7": 4}, "shortest_mean_longest_bond_Å": [1.998, 2.116, 2.186], "least_and_most_Bader_charge": [2.72, 2.72]}}, "the_same_at_the_top_of_the_step": {"Hf": {"ions_by_number_of_neighbours": {"6": 2, "7": 4}, "shortest_mean_longest_bond_Å": [1.972, 2.104, 2.202], "least_and_most_Bader_charge": [2.7, 2.72]}, "O": {"least_and_most_Bader_charge": [-1.37, -1.35]}}}, "step": {"wall's_area_in_the_cell_Å2": 26.1, "images'_energies_meV": [0, 4, 56, 215, 315, -14, 319, 222, 62, 5, 0], "share_of_the_step's_dipole_by_formal_charges": [0.0, 0.01, 0.05, 0.15, 0.27, 0.5, 0.73, 0.85, 0.94, 0.99, 1.0], "furthest_move": "O, by 1.18 Å", "order": "The cell's 2 moving rows go partly out of step."}}, "in_r²SCAN": {"lattice_Å": {"a": 5.089, "b": 4.879, "c": 5.161}, "tensile_stress_GPa": {"a": -16.7, "b": -15.6, "c": 0.0}, "change_of_polarisation_as_the_wall_passes_by_Berry_phases_µC_per_cm2": 133.9}, "in_PBEsol": {"lattice_Å": {"a": 5.071, "b": 4.867, "c": 5.149}, "tensile_stress_GPa": {"a": -16.3, "b": -15.0, "c": 0.0}, "change_of_polarisation_as_the_wall_passes_by_Berry_phases_µC_per_cm2": 132.5}, "band_edges": {"about": "On the k-mesh, with the potentials lined up in the middles of the domains.", "r²SCAN+rVV10": {"gap_of_a_single_domain_eV": 4.899, "gap_of_the_cell_with_walls_eV": 4.856, "shifts_of_its_valence_and_conduction_edges_eV": [-0.02, -0.06]}, "HSE06": {"gap_of_a_single_domain_eV": 6.049, "gap_of_the_cell_with_walls_eV": 5.999, "shifts_of_its_valence_and_conduction_edges_eV": [-0.02, -0.07]}}, "structure_in_r²SCAN+rVV10": {"about": "The atoms within 5.5 Å of the plane where the domains were joined, in Å.", "cell": [[5.148, 0.0, 0.0], [0.0, 5.074, 0.0], [0.0, 0.0, 53.459]], "atoms": ["O 1.334 1.305 -4.613", "O 3.908 1.232 -4.613", "O 1.333 3.845 -5.090", "O 3.907 3.767 -5.091", "Hf 0.052 2.712 -3.737", "Hf 2.626 -0.175 -3.737", "O -0.606 1.922 -2.016", "O 1.968 0.615 -2.016", "O -0.594 4.455 -2.826", "O 1.981 3.156 -2.826", "Hf 0.043 0.179 -1.107", "Hf 2.617 2.359 -1.107", "O 1.307 1.335 0.249", "O 3.882 1.202 0.249", "O 1.275 3.739 -0.254", "O 3.849 3.873 -0.254", "Hf -0.034 2.716 1.102", "Hf 2.540 -0.178 1.102", "O 0.602 1.918 2.821", "O 3.176 0.619 2.821", "O 0.613 4.459 2.011", "O 3.188 3.152 2.011", "Hf -0.044 0.175 3.732", "Hf 2.530 2.362 3.732", "O 1.249 1.230 5.086", "O 3.823 1.308 5.086", "O 1.248 3.770 4.608", "O 3.822 3.842 4.608"]}, "notes_on_the_results": {"doubts": ["In r²SCAN: The band passes a form that lies at least 52 meV below both its ends (14% of its height), which the values leave out.", "In PBEsol: The band passes a form that lies at least 48 meV below both its ends (13% of its height), which the values leave out."]}, "run_times": ["r²SCAN+rVV10 relaxation of the unit cell in our DFT code, with starts or steps proposed by the learned potential PET-MAD, and its Berry phases, 2 runs (12 atoms): 73 to 81 s each on 8 vCPUs (AMD EPYC).", "r²SCAN+rVV10 relaxations and elastic bands of a clean wall in our DFT code, with starts or steps proposed by the learned potential PET-MAD and a rough term for long-range fields (132 atoms): 3,456 s on 16 vCPUs (AMD EPYC).", "r²SCAN+rVV10 single points in our DFT code, with a search for lower electronic states (132 atoms): 1,290 s on 16 vCPUs (AMD EPYC).", "LDA relaxation of the unit cell in our DFT code, with starts or steps proposed by the learned potential PET-MAD, and its Berry phases, 2 runs (12 atoms): 55 to 117 s each on 8 vCPUs (AMD EPYC).", "LDA single points in our DFT code, with a search for lower electronic states (132 atoms): 281 s on 16 vCPUs (AMD EPYC).", "HSE06 relaxation of the unit cell in our DFT code, with starts or steps proposed by the learned potential PET-MAD, 2 runs (12 atoms): 63 to 98 s each on 8 vCPUs (AMD EPYC).", "HSE06 single points in our DFT code, with a search for lower electronic states (132 atoms): 154 s on one H200.", "r²SCAN relaxation of the unit cell in our DFT code, with starts or steps proposed by the learned potential PET-MAD, and its Berry phases, 2 runs (12 atoms): 61 to 109 s each on 8 vCPUs (AMD EPYC).", "r²SCAN relaxations and elastic bands of a clean wall in our DFT code, with starts or steps proposed by the learned potential PET-MAD and a rough term for long-range fields (132 atoms): 5,468 s on 16 vCPUs (AMD EPYC).", "r²SCAN single points in our DFT code, with a search for lower electronic states (132 atoms): 1,292 s on 16 vCPUs (AMD EPYC).", "PBEsol relaxation of the unit cell in our DFT code, with starts or steps proposed by the learned potential PET-MAD, and its Berry phases, 2 runs (12 atoms): 63 to 84 s each on 8 vCPUs (AMD EPYC).", "PBEsol relaxations and elastic bands of a clean wall in our DFT code, with starts or steps proposed by the learned potential PET-MAD and a rough term for long-range fields (132 atoms): 5,834 s on 16 vCPUs (Intel Xeon).", "PBEsol single points in our DFT code, with a search for lower electronic states (132 atoms): 353 s on 16 vCPUs (AMD EPYC)."]}